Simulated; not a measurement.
{"formula": "Ra2AmWO6", "space_group": "Fm-3m", "property": "Bader charges", "method": {"name": "r²SCAN+U (U = 3 eV on W), with Bader's analysis of the density", "program": "our DFT code", "known_error": "In our tests on over 100 crystals, our DFT code's and VASP's mean charges of an element differed by 0.01 e in the median, and by about 0.3 e at most, in perchlorates, where our DFT code's match a calculation with all the electrons."}, "notes": ["A Bader charge is not an oxidation state: in a salt it's usually smaller, and in an alloy it also counts how the atoms share the space.", "Our own script averages the atoms' charges, and gives any maximum of the density on a bond between two like atoms of a non-metal or metalloid to those atoms.", "Electrons between the atoms, as in an electride, count as an atom's unless the density has a maximum there.", "The values leave out spin–orbit coupling.", "The remaining notes are on the crystal's structure and ground state.", "Nearly all the compounds of Am and Ra from which the hull is built are copies of like elements' compounds, so a missing competing phase is likelier than usual.", "A partly filled 5f shell has several states in r²SCAN, and a calculation can end in one that is up to 0.1 eV per atom above the lowest, with another gap and another ranking of the magnetic orders. In our tests against measurement, r²SCAN bound trivalent americium too weakly, by about 0.8 eV for each Am atom, and tetravalent by 0.4. So it can make americium divalent where it really isn't.", "The ground state's moments on americium are the spins alone, without the orbital moments that spin–orbit coupling brings. In trivalent americium, the usual kind, the orbital moment cancels the spin, so americium may really have no moment.", "r²SCAN puts the filled 5f levels of americium too high and the empty ones too low, which can close a gap, and then makes its magnetic order unreliable.", "The magnetic orders were compared without spin–orbit coupling, which is strong on W, and can change which is lowest.", "r²SCAN+U can choose the wrong magnetic order, or give one to a crystal that really has none."], "caution": "The crystal's structure or ground state is in some doubt; see the notes after the results.", "structure": {"cell": {"a": 8.639}, "sites": [["Ra", "8c", 0.25, 0.25, 0.25], ["Am", "4a", 0, 0, 0], ["W", "4b", 0.5, 0.5, 0.5], ["O", "24e", 0.2732, 0, 0]], "relaxed_in": "r²SCAN+U (U = 3 eV on W)", "starting_structure": "a guess, made by putting other elements into another crystal's structure, with its cell estimated from like compounds, by learned potentials and a fit to DFT's volumes"}, "values": {"mean_charges_e": {"Ra": 1.61, "Am": 1.84, "W": 2.97, "O": -1.34}, "mean_basin_volumes_Å3": {"Ra": 26.2, "Am": 17.6, "W": 9.1, "O": 13.7}}, "ground_state": {"method": "r²SCAN+U", "program": "our DFT code", "energy_above_hull_meV_per_atom": 2, "magnetic_order": "ferromagnetic", "kind_of_order_is_decided_in_this_method": false}, "notes_on_the_results": {"notes": ["The remaining notes are on the crystal's structure and ground state.", "The crystal's relaxation began in space group I4/m with 10 atoms in the primitive cell, and ended within 0.03 Å of the higher symmetry of space group Fm-3m.", "The lowest calculated mixture of competing phases rests on the fitted energy of W, with which that metal's compounds are usually off by 0.1 eV for each of its atoms, and seldom by over 0.3. Alloys and other metal-rich compounds of W are left out in r²SCAN+U, and one of them might lower the mixture.", "The magnetic order is undecided, since the lowest states are too close to rank with confidence.", "The crystal comes out as a metal with its U, which suits insulators: a U favours moments, and an order of charges or orbitals that would open a gap can be missed."]}, "run_times": {"this_property": ["Our DFT code, r²SCAN+U single point with Bader charges (10 atoms, 8×8×8 k-mesh, spin-polarised): 47 s on 16 vCPUs (Intel Xeon)."]}}